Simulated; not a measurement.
{"formula": "RuPt2", "space_group": "Cmcm", "property": "Bader charges", "method": {"name": "r²SCAN, with Bader's analysis of the density", "program": "our DFT code", "known_error": "In our tests on over 100 crystals, our DFT code's and VASP's mean charges of an element differed by 0.01 e in the median, and by about 0.3 e at most, in perchlorates, where our DFT code's match a calculation with all the electrons."}, "notes": ["A Bader charge is not an oxidation state: in a salt it's usually smaller, and in an alloy it also counts how the atoms share the space.", "Our own script averages the atoms' charges, and gives any maximum of the density on a bond between two like atoms of a non-metal or metalloid to those atoms.", "Electrons between the atoms, as in an electride, count as an atom's unless the density has a maximum there.", "The values leave out spin–orbit coupling.", "The remaining notes are on the crystal's structure and ground state.", "The magnetic orders were compared without spin–orbit coupling, which is strong on Ru, and can change which is lowest."], "caution": "The crystal's structure or ground state is in some doubt; see the notes after the results.", "values": {"mean_charges_e": {"Ru": 0.43, "Pt": -0.22}, "mean_basin_volumes_Å3": {"Ru": 13.1, "Pt": 15.5}}, "structure": {"cell": {"a": 3.885, "b": 11.714, "c": 3.886}, "sites": [["Ru", "4c", 0, 0.078, 0.25], ["Pt", "4c", 0, 0.4197, 0.25], ["Pt", "4c", 0, 0.7484, 0.25]], "relaxed_in": "r²SCAN", "starting_structure": "a calculated one from the Alexandria database"}, "ground_state": {"method": "r²SCAN", "program": "our DFT code", "energy_above_hull_meV_per_atom": 43, "magnetic_order": "antiferromagnetic"}, "notes_on_the_results": {"notes": ["The remaining notes are on the crystal's structure and ground state.", "Another structure of this formula, one from Alexandria in space group I4/mmm, lies 15 meV per atom below the crystal.", "Only some starts reach its moments, and DFT often gives such a metal moments that the real one lacks, so this one's may not be real."]}, "run_times": {"this_property": ["Our DFT code, r²SCAN single point with Bader charges (12 atoms, 640 k-points, spin-polarised): 32 s on 16 vCPUs (AMD EPYC)."]}}